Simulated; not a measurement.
{"formula": "LaGa2AlS6", "space_group": "C2/c", "property": "orbital make-up of the electronic states", "method": {"name": "r²SCAN, with Löwdin's projections of the states", "program": "our DFT code", "known_error": "In our tests on 61 crystals, our DFT code and VASP agreed within 0.05 eV on a centre and 1 point on a share nine times in ten, but another choice of orbitals often changes a share by 10 to 60% of itself, and typically moves a centre by 0.1 eV, or by 0.3 for an early metal's d and 0.7 for a metal's p."}, "notes": ["Our DFT code projects the states on free atoms' orbitals, made orthogonal by Löwdin's method, and our own script averages over energy, so counts and shares are approximate.", "A shell's centre is the mean energy of the middle 80% of its filled states, over all its element's atoms, and its marks are the means around their 10% and 90% points. Its count includes its share of the bonds, so a formally empty shell has one too.", "Energies are from the valence-band top, and states are counted down to −12 eV, or −17 for La 5d, Ga 4s, Ga 4p, Al 3p and S 3p. A shell may have gaps between its marks, so its centre is a mean and needn't be a level. Weight in a distant band can pull a mark far out, and the centre too.", "The shares of the highest filled and the lowest empty state are means over any states that are degenerate with them. Those within 0.3 eV can differ, since a flatter band nearby can outweigh that state.", "The rest of the states lies in shells that aren't named, such as most elements' outer s, or in no orbital, as between the atoms. Most metals' empty p shells aren't projected on, so their neighbours' counts and shares take in part of that weight.", "The d shell of La is wide enough to take in part of the neighbours' states, so its weight in the filled states can be too high.", "The f shell of La is empty in the free atom, so its count is mixed in from other states, and its weight in the filled states depends much on the projection.", "r²SCAN puts the empty f levels of La too low, so their share of the lowest empty states can be too high.", "The remaining notes are on the crystal's structure and ground state.", "The gap in r²SCAN is typically 20 to 30% too narrow, by our tests."], "values": {"filled_shells": {"La 5d": {"electrons_per_atom": 1.6, "centre_eV": null, "lower_mark_eV": null, "upper_mark_eV": -1.0}, "La 4f": {"electrons_per_atom": 0.2, "centre_eV": -1.55, "lower_mark_eV": -4.2, "upper_mark_eV": -0.5}, "Ga 4s": {"electrons_per_atom": 0.9, "centre_eV": -7.53, "lower_mark_eV": -13.0, "upper_mark_eV": -3.8}, "Ga 4p": {"electrons_per_atom": 1.6, "centre_eV": null, "lower_mark_eV": null, "upper_mark_eV": -1.8}, "Al 3p": {"electrons_per_atom": 1.6, "centre_eV": null, "lower_mark_eV": null, "upper_mark_eV": -2.0}, "S 3p": {"electrons_per_atom": 4.7, "centre_eV": -2.2, "lower_mark_eV": -5.1, "upper_mark_eV": -0.5}}, "shares_within_0.3_eV_of_the_valence_band_top_percent": {"S 3p": 95, "La 5d": 1, "Ga 4p": 1, "the rest": 2}, "shares_within_0.3_eV_of_the_conduction_band_bottom_percent": {"Ga 4s": 26, "La 4f": 18, "S 3p": 17, "La 5d": 13, "Al 3p": 5, "Ga 4p": 4, "the rest": 16}, "shares_of_the_highest_filled_state_percent": {"S 3p": 97, "La 4f": 1, "the rest": 2}, "shares_of_the_lowest_empty_state_percent": {"Ga 4s": 31, "S 3p": 16, "La 5d": 15, "La 4f": 8, "Ga 4p": 6, "Al 3p": 5, "the rest": 20}}, "structure": {"cell": {"a": 12.976, "b": 10.969, "c": 7.282, "beta": 114.81}, "sites": [["La", "4e", 0, 0.1698, 0.25], ["Ga", "8f", 0.1912, 0.4409, 0.1844], ["Al", "4e", 0, 0.814, 0.25], ["S", "8f", 0.1116, 0.0611, 0.6597], ["S", "8f", 0.1291, 0.2556, 0.0415], ["S", "8f", 0.1447, 0.4073, 0.4532]], "relaxed_in": "r²SCAN", "starting_structure": "a calculated one from the Alexandria database"}, "ground_state": {"method": "r²SCAN", "program": "our DFT code", "energy_above_hull_meV_per_atom": 93, "magnetic_order": "none"}, "notes_on_the_results": {"notes": ["Part of La 5d lies far down, among the s bands, which pull its lower mark down to −11.8 eV, and can pull its centre too, which comes out at −3.36 eV, so neither is given as a value.", "Part of Ga 4p lies far down, among the s bands, which pull its lower mark down to −12.4 eV, and can pull its centre too, which comes out at −5.91 eV, so neither is given as a value.", "Part of Al 3p lies far down, among the s bands, which pull its lower mark down to −13.1 eV, and can pull its centre too, which comes out at −6.47 eV, so neither is given as a value."]}, "run_times": {"this_property": ["Our DFT code, r²SCAN single point with density of states (20 atoms, 36 k-points, 441-point k-mesh for the density of states): 63 s on 16 vCPUs (Intel Xeon)."]}}